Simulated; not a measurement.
{"formula": "Na4In3AlS8", "space_group": "R-3m", "property": "electric field gradients and quadrupole couplings", "method": {"name": "r²SCAN", "program": "dft", "known_error": "In our tests on 74 crystals, 83 quadrupole couplings of various elements lay typically 10% from the measured ones, and within 25% four times in five, though small ones can be far off."}, "notes": ["The gradients are for atoms at rest. Vzz is the tensor's principal value of largest size. A coupling is the size of eQVzz/h, for the isotope's tabulated quadrupole moment Q (Stone, IAEA, INDC(NDS)-0833, 2021). A site's number counts its element's sites in the structure's order.", "Spin–orbit coupling is left out, which can move the gradients at and beside In. In our tests it moved some heavy elements' by next to nothing, and Bi's in Bi₂Se₃ by over half.", "The remaining notes are on the crystal's structure and ground state.", "The gap in r²SCAN is typically 20 to 30% too narrow, by our tests."], "structure": {"cell": {"a": 7.523, "c": 19.838}, "sites": [["Na", "3a", 0, 0, 0], ["Na", "9e", 0.5, 0, 0], ["In", "9d", 0.5, 0, 0.5], ["Al", "3b", 0, 0, 0.5], ["S", "6c", 0, 0, 0.2403], ["S", "18h", 0.1583, 0.8417, 0.5711]], "relaxed_in": "r²SCAN", "starting_structure": "a calculated one from the Alexandria database"}, "values": {"sites": {"Na1": {"Vzz_1e21_V_per_m2": -0.154, "asymmetry": 0.0, "isotope": "23Na", "quadrupole_coupling_size_MHz": 0.387, "highest_NQR_line_MHz": 0.194}, "Na2": {"Vzz_1e21_V_per_m2": -0.36, "asymmetry": 0.18, "isotope": "23Na", "quadrupole_coupling_size_MHz": 0.913, "highest_NQR_line_MHz": 0.459}, "In": {"Vzz_1e21_V_per_m2": 1.75, "asymmetry": 0.0, "isotope": "115In", "quadrupole_coupling_size_MHz": 32.7, "highest_NQR_line_MHz": 5.45}, "Al": {"Vzz_1e21_V_per_m2": 0.182, "asymmetry": 0.0, "Vzz_axis": "along c", "isotope": "27Al", "quadrupole_coupling_size_MHz": 0.646, "highest_NQR_line_MHz": 0.194}, "S1": {"Vzz_1e21_V_per_m2": -1.61, "asymmetry": 0.0, "isotope": "33S", "quadrupole_coupling_size_MHz": 2.7, "highest_NQR_line_MHz": 1.35}, "S2": {"Vzz_1e21_V_per_m2": -2.61, "asymmetry": 0.59, "isotope": "33S", "quadrupole_coupling_size_MHz": 4.38, "highest_NQR_line_MHz": 2.32}}}, "ground_state": {"method": "r²SCAN", "program": "dft", "energy_above_hull_meV_per_atom": 26, "magnetic_order": "none"}, "notes_on_the_results": {"notes": ["By Löwdin's projections, Al's p orbital along the axis of Vzz holds 0.57 electrons, and the two across it 0.54 each on average. These counts move charge from anions to cations, so they compare only between sites with like neighbours, and to about 0.03 electron. In our tests an imbalance of under 0.2 electron followed the gradient poorly."]}, "run_times": {"this_property": ["r²SCAN single point with electric field gradients (16 atoms, 5×5×5 k-mesh): 15 s on 4 vCPUs (Intel Xeon).", "r²SCAN single point (16 atoms, 5×5×5 k-mesh): 24 s on 4 vCPUs (Intel Xeon).", "Together these used 2.6 vCPU-minutes."]}}